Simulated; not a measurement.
{"formula": "LaY2Sn", "space_group": "P4/mmm", "property": "Mössbauer parameters", "of": {"nucleus": "119Sn"}, "method": {"name": "r²SCAN", "program": "dft", "known_error": "In our tests its isomer shifts missed 27 measured ones by 0.12 mm/s on average, and its splittings were typically a quarter off, and too large for tin(II)."}, "notes": ["The parameters are for atoms at rest. Velocities are for the γ ray of 23.87 keV. The splitting has the sign of eQVzz, for the excited level's tabulated quadrupole moment Q of −132 mb (Stone, IAEA, INDC(NDS)-0833, 2021).", "The hyperfine field rests on the calculated magnetic order, leaves out its orbital and dipolar parts, and isn't given as a value. At Sb in Pd₂MnSb it was 15% too large (Phys. Rev. C 13, OSTI 7362589).", "The isomer shift is against CaSnO₃ or SnO₂, from the density at the nucleus by a straight line that is fitted to the measured shifts of 27 sites. How well it ranks similar crystals hasn't been tested.", "Spin–orbit coupling is left out, which can move the gradients at and beside Sn. In our tests it moved some heavy elements' by next to nothing, and Bi's in Bi₂Se₃ by over half.", "The gradients are those of the magnetic state, whose order, uneven filling of the orbitals or slight distortion can give a site a gradient or an asymmetry that the structure's symmetry forbids."], "caution": "The crystal's structure or ground state is in some doubt; see the notes after the results.", "structure": {"cell": {"a": 4.982, "c": 4.809}, "sites": [["La", "1a", 0, 0, 0], ["Y", "2e", 0, 0.5, 0.5], ["Sn", "1c", 0.5, 0.5, 0]], "relaxed_in": "r²SCAN", "starting_structure": "a calculated one from the Alexandria database"}, "values": {"sites": {"Sn": {"isomer_shift_mm_per_s": 1.66, "quadrupole_splitting_mm_per_s": -0.29, "Vzz_1e21_V_per_m2": 3.53, "asymmetry": 0, "Vzz_axis": "along c", "contact_hyperfine_field_T": null}}}, "ground_state": {"method": "r²SCAN", "program": "dft", "energy_above_hull_meV_per_atom": 114, "magnetic_order": "ferromagnetic"}, "notes_on_the_results": {"notes": ["At Sn the calculation gives a contact hyperfine field of −6.6 T, counted as positive along the crystal's net spin moment.", "By Löwdin's projections, Sn's valence shell holds 1.35 s and 3.20 p electrons, of which the p orbital along the axis of Vzz holds 1.07 electrons, and the two across it 1.07 each on average. These counts move charge from anions to cations, so they compare only between sites with like neighbours, and to about 0.03 electron. In our tests an imbalance of under 0.2 electron followed the gradient poorly. In a few test crystals an s electron was worth about +3.6 mm/s of shift, and a p electron −0.4.", "The remaining notes are on the crystal's structure and ground state.", "DFT often gives a metal weak moments that the real one lacks, so this one's may not be real."]}, "run_times": {"this_property": ["r²SCAN single point with electric field gradients, 2 runs (4 atoms, spin-polarised): 36 s (3,380 k-points) and 1.8 min (8,192 k-points) on 16 vCPUs (Intel Xeon).", "r²SCAN single point (4 atoms, 1,792 k-points, spin-polarised): 2.1 min on 4 vCPUs (Intel Xeon).", "Together these used 46 vCPU-minutes."]}}